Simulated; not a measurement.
{"series": "A free film of monoclinic (P2₁/c) Hf0.5Zr0.5O2 with (-111) faces, 6 layers of cations thick, at its crystal's own lattice, with both faces ended alike, doped with 1 × (1 Ti for Hf) in the cell", "what_changes": "the ending", "about": "These values are gathered from the members' own records, and the series may have further members that aren't given here. A pair of members is compared in the methods that have both. The methods disagree on it if two put it in opposite orders, each by more than any stated margin, and it's otherwise too close to tell if one is within that margin. Signs are counted likewise. A percentage is null where the mean size is within the margin. Agreement between methods doesn't show that they're right.", "quantities": [{"quantity": "the segregation energy from the middle to the top layer, in eV for each atom of the first-named dopant", "methods_and_checks": ["Single points, in VASP unless another code is named, on r²SCAN+rVV10 structures that the learned potential PET-MAD searched, at 0 K with static nuclei. One-shot HSE06 is HSE06's energy and levels on r²SCAN+rVV10's orbitals, without self-consistency. Each member is in the lowest form that was found to keep its phase and its dopants' depth, and their sites in those needn't be alike. r²SCAN+rVV10's segregation energies, against 4 estimated from annealed surfaces (Y in ZrO2 and Al2O3, Ca in MgO and Mg in Al2O3): 143% off on average (our mark is 50%), and 3 are too large in size; 4 of 4 have the right sign. This missed our marks. Their trends across dopants, and the solution energies, are unchecked. A search with twice the effort, from another seed, found a lower form, by over 0.05 eV a cell, in 3 of 35 of the dopants' depths that keep their phase. The largest gain was 1.05 eV a cell, or 70% of their mean solution energy."], "members": [{"member": "bare", "r²SCAN+rVV10": -0.269, "r²SCAN": -0.262, "PBEsol": -0.245, "LDA": -0.234, "one-shot HSE06": -0.29}, {"member": "2 × (H2O taken up) on each face", "r²SCAN+rVV10": -0.181, "r²SCAN": -0.166, "PBEsol": -0.155, "LDA": -0.154, "one-shot HSE06": -0.148}], "agreement": {"margin": 0.03, "all methods": {"on_each_member's_sign": {"agree": 2, "disagree": 0}, "on_each_pair's_order": {"agree": 1, "disagree": 0}}, "r²SCAN against r²SCAN+rVV10": {"on_each_member's_sign": {"agree": 2, "disagree": 0}, "on_each_pair's_order": {"agree": 1, "disagree": 0}, "mean_difference": 0.011, "mean_absolute_difference_as_percent_of_the_mean_size": 4.9, "mean_absolute_difference_in_changes_between_members_as_percent_of_their_mean_size": 9.1}, "PBEsol against r²SCAN+rVV10": {"on_each_member's_sign": {"agree": 2, "disagree": 0}, "on_each_pair's_order": {"agree": 1, "disagree": 0}, "mean_difference": 0.025, "mean_absolute_difference_as_percent_of_the_mean_size": 11.1, "mean_absolute_difference_in_changes_between_members_as_percent_of_their_mean_size": 2.3}, "LDA against r²SCAN+rVV10": {"on_each_member's_sign": {"agree": 2, "disagree": 0}, "on_each_pair's_order": {"agree": 1, "disagree": 0}, "mean_difference": 0.031, "mean_absolute_difference_as_percent_of_the_mean_size": 13.8, "mean_absolute_difference_in_changes_between_members_as_percent_of_their_mean_size": 9.1}, "one-shot HSE06 against r²SCAN+rVV10": {"on_each_member's_sign": {"agree": 2, "disagree": 0}, "on_each_pair's_order": {"agree": 1, "disagree": 0}, "mean_difference": 0.006, "mean_absolute_difference_as_percent_of_the_mean_size": 12.0, "mean_absolute_difference_in_changes_between_members_as_percent_of_their_mean_size": 61.4}}}, {"quantity": "the segregation energy from the middle to the second layer, in eV for each atom of the first-named dopant", "methods_and_checks": ["Single points, in VASP unless another code is named, on r²SCAN+rVV10 structures that the learned potential PET-MAD searched, at 0 K with static nuclei. One-shot HSE06 is HSE06's energy and levels on r²SCAN+rVV10's orbitals, without self-consistency. Each member is in the lowest form that was found to keep its phase and its dopants' depth, and their sites in those needn't be alike. r²SCAN+rVV10's segregation energies, against 4 estimated from annealed surfaces (Y in ZrO2 and Al2O3, Ca in MgO and Mg in Al2O3): 143% off on average (our mark is 50%), and 3 are too large in size; 4 of 4 have the right sign. This missed our marks. Their trends across dopants, and the solution energies, are unchecked. A search with twice the effort, from another seed, found a lower form, by over 0.05 eV a cell, in 3 of 35 of the dopants' depths that keep their phase. The largest gain was 1.05 eV a cell, or 70% of their mean solution energy."], "members": [{"member": "bare", "r²SCAN+rVV10": 0.023, "r²SCAN": 0.021, "PBEsol": 0.022, "LDA": 0.026, "one-shot HSE06": 0.015}, {"member": "2 × (H2O taken up) on each face", "r²SCAN+rVV10": -0.016, "r²SCAN": 0.001, "PBEsol": -0.004, "LDA": -0.031, "one-shot HSE06": 0.004}], "agreement": {"margin": 0.03, "all methods": {"on_each_member's_sign": {"agree": 0, "disagree": 0, "too_close_to_tell": 2}, "on_each_pair's_order": {"agree": 0, "disagree": 0, "too_close_to_tell": 1}}, "r²SCAN against r²SCAN+rVV10": {"on_each_member's_sign": {"agree": 0, "disagree": 0, "too_close_to_tell": 2}, "on_each_pair's_order": {"agree": 0, "disagree": 0, "too_close_to_tell": 1}, "mean_difference": 0.0075, "mean_absolute_difference_as_percent_of_the_mean_size": null, "mean_absolute_difference_in_changes_between_members_as_percent_of_their_mean_size": 48.7}, "PBEsol against r²SCAN+rVV10": {"on_each_member's_sign": {"agree": 0, "disagree": 0, "too_close_to_tell": 2}, "on_each_pair's_order": {"agree": 0, "disagree": 0, "too_close_to_tell": 1}, "mean_difference": 0.0055, "mean_absolute_difference_as_percent_of_the_mean_size": null, "mean_absolute_difference_in_changes_between_members_as_percent_of_their_mean_size": 33.3}, "LDA against r²SCAN+rVV10": {"on_each_member's_sign": {"agree": 0, "disagree": 0, "too_close_to_tell": 2}, "on_each_pair's_order": {"agree": 1, "disagree": 0}, "mean_difference": -0.006, "mean_absolute_difference_as_percent_of_the_mean_size": null, "mean_absolute_difference_in_changes_between_members_as_percent_of_their_mean_size": 46.2}, "one-shot HSE06 against r²SCAN+rVV10": {"on_each_member's_sign": {"agree": 0, "disagree": 0, "too_close_to_tell": 2}, "on_each_pair's_order": {"agree": 0, "disagree": 0, "too_close_to_tell": 1}, "mean_difference": 0.006, "mean_absolute_difference_as_percent_of_the_mean_size": null, "mean_absolute_difference_in_changes_between_members_as_percent_of_their_mean_size": 71.8}}}, {"quantity": "the segregation energy from the second to the top layer, in eV for each atom of the first-named dopant", "methods_and_checks": ["Single points, in VASP unless another code is named, on r²SCAN+rVV10 structures that the learned potential PET-MAD searched, at 0 K with static nuclei. One-shot HSE06 is HSE06's energy and levels on r²SCAN+rVV10's orbitals, without self-consistency. Each member is in the lowest form that was found to keep its phase and its dopants' depth, and their sites in those needn't be alike. r²SCAN+rVV10's segregation energies, against 4 estimated from annealed surfaces (Y in ZrO2 and Al2O3, Ca in MgO and Mg in Al2O3): 143% off on average (our mark is 50%), and 3 are too large in size; 4 of 4 have the right sign. This missed our marks. Their trends across dopants, and the solution energies, are unchecked. A search with twice the effort, from another seed, found a lower form, by over 0.05 eV a cell, in 3 of 35 of the dopants' depths that keep their phase. The largest gain was 1.05 eV a cell, or 70% of their mean solution energy."], "members": [{"member": "bare", "r²SCAN+rVV10": -0.291, "r²SCAN": -0.283, "PBEsol": -0.267, "LDA": -0.261, "one-shot HSE06": -0.305}, {"member": "2 × (H2O taken up) on each face", "r²SCAN+rVV10": -0.164, "r²SCAN": -0.167, "PBEsol": -0.151, "LDA": -0.123, "one-shot HSE06": -0.152}], "agreement": {"margin": 0.03, "all methods": {"on_each_member's_sign": {"agree": 2, "disagree": 0}, "on_each_pair's_order": {"agree": 1, "disagree": 0}}, "r²SCAN against r²SCAN+rVV10": {"on_each_member's_sign": {"agree": 2, "disagree": 0}, "on_each_pair's_order": {"agree": 1, "disagree": 0}, "mean_difference": 0.0025, "mean_absolute_difference_as_percent_of_the_mean_size": 2.4, "mean_absolute_difference_in_changes_between_members_as_percent_of_their_mean_size": 8.7}, "PBEsol against r²SCAN+rVV10": {"on_each_member's_sign": {"agree": 2, "disagree": 0}, "on_each_pair's_order": {"agree": 1, "disagree": 0}, "mean_difference": 0.0185, "mean_absolute_difference_as_percent_of_the_mean_size": 8.1, "mean_absolute_difference_in_changes_between_members_as_percent_of_their_mean_size": 8.7}, "LDA against r²SCAN+rVV10": {"on_each_member's_sign": {"agree": 2, "disagree": 0}, "on_each_pair's_order": {"agree": 1, "disagree": 0}, "mean_difference": 0.0355, "mean_absolute_difference_as_percent_of_the_mean_size": 15.6, "mean_absolute_difference_in_changes_between_members_as_percent_of_their_mean_size": 8.7}, "one-shot HSE06 against r²SCAN+rVV10": {"on_each_member's_sign": {"agree": 2, "disagree": 0}, "on_each_pair's_order": {"agree": 1, "disagree": 0}, "mean_difference": -0.001, "mean_absolute_difference_as_percent_of_the_mean_size": 5.7, "mean_absolute_difference_in_changes_between_members_as_percent_of_their_mean_size": 20.5}}}, {"quantity": "the solution energy in the middle, against the dopants' and the host's own compounds, in eV for each atom of the first-named dopant", "methods_and_checks": ["Single points, in VASP unless another code is named, on r²SCAN+rVV10 structures that the learned potential PET-MAD searched, at 0 K with static nuclei. One-shot HSE06 is HSE06's energy and levels on r²SCAN+rVV10's orbitals, without self-consistency. Each member is in the lowest form that was found to keep its phase and its dopants' depth, and their sites in those needn't be alike. r²SCAN+rVV10's segregation energies, against 4 estimated from annealed surfaces (Y in ZrO2 and Al2O3, Ca in MgO and Mg in Al2O3): 143% off on average (our mark is 50%), and 3 are too large in size; 4 of 4 have the right sign. This missed our marks. Their trends across dopants, and the solution energies, are unchecked. A search with twice the effort, from another seed, found a lower form, by over 0.05 eV a cell, in 3 of 35 of the dopants' depths that keep their phase. The largest gain was 1.05 eV a cell, or 70% of their mean solution energy."], "members": [{"member": "bare", "r²SCAN+rVV10": 0.341, "r²SCAN": 0.339, "PBEsol": 0.301, "LDA": 0.347, "one-shot HSE06": 0.405}, {"member": "2 × (H2O taken up) on each face", "r²SCAN+rVV10": 0.346, "r²SCAN": 0.346, "PBEsol": 0.303, "LDA": 0.345, "one-shot HSE06": 0.412}], "agreement": {"margin": 0.03, "all methods": {"on_each_member's_sign": {"agree": 2, "disagree": 0}, "on_each_pair's_order": {"agree": 0, "disagree": 0, "too_close_to_tell": 1}}, "r²SCAN against r²SCAN+rVV10": {"on_each_member's_sign": {"agree": 2, "disagree": 0}, "on_each_pair's_order": {"agree": 0, "disagree": 0, "too_close_to_tell": 1}, "mean_difference": -0.001, "mean_absolute_difference_as_percent_of_the_mean_size": 0.3, "mean_absolute_difference_in_changes_between_members_as_percent_of_their_mean_size": null}, "PBEsol against r²SCAN+rVV10": {"on_each_member's_sign": {"agree": 2, "disagree": 0}, "on_each_pair's_order": {"agree": 0, "disagree": 0, "too_close_to_tell": 1}, "mean_difference": -0.0415, "mean_absolute_difference_as_percent_of_the_mean_size": 12.1, "mean_absolute_difference_in_changes_between_members_as_percent_of_their_mean_size": null}, "LDA against r²SCAN+rVV10": {"on_each_member's_sign": {"agree": 2, "disagree": 0}, "on_each_pair's_order": {"agree": 0, "disagree": 0, "too_close_to_tell": 1}, "mean_difference": 0.0025, "mean_absolute_difference_as_percent_of_the_mean_size": 1.0, "mean_absolute_difference_in_changes_between_members_as_percent_of_their_mean_size": null}, "one-shot HSE06 against r²SCAN+rVV10": {"on_each_member's_sign": {"agree": 2, "disagree": 0}, "on_each_pair's_order": {"agree": 0, "disagree": 0, "too_close_to_tell": 1}, "mean_difference": 0.065, "mean_absolute_difference_as_percent_of_the_mean_size": 18.9, "mean_absolute_difference_in_changes_between_members_as_percent_of_their_mean_size": null}}}, {"quantity": "the solution energy in the top layer, against the dopants' and the host's own compounds, in eV for each atom of the first-named dopant", "methods_and_checks": ["Single points, in VASP unless another code is named, on r²SCAN+rVV10 structures that the learned potential PET-MAD searched, at 0 K with static nuclei. One-shot HSE06 is HSE06's energy and levels on r²SCAN+rVV10's orbitals, without self-consistency. Each member is in the lowest form that was found to keep its phase and its dopants' depth, and their sites in those needn't be alike. r²SCAN+rVV10's segregation energies, against 4 estimated from annealed surfaces (Y in ZrO2 and Al2O3, Ca in MgO and Mg in Al2O3): 143% off on average (our mark is 50%), and 3 are too large in size; 4 of 4 have the right sign. This missed our marks. Their trends across dopants, and the solution energies, are unchecked. A search with twice the effort, from another seed, found a lower form, by over 0.05 eV a cell, in 3 of 35 of the dopants' depths that keep their phase. The largest gain was 1.05 eV a cell, or 70% of their mean solution energy."], "members": [{"member": "bare", "r²SCAN+rVV10": 0.072, "r²SCAN": 0.076, "PBEsol": 0.056, "LDA": 0.112, "one-shot HSE06": 0.114}, {"member": "2 × (H2O taken up) on each face", "r²SCAN+rVV10": 0.166, "r²SCAN": 0.179, "PBEsol": 0.148, "LDA": 0.191, "one-shot HSE06": 0.264}], "agreement": {"margin": 0.03, "all methods": {"on_each_member's_sign": {"agree": 2, "disagree": 0}, "on_each_pair's_order": {"agree": 1, "disagree": 0}}, "r²SCAN against r²SCAN+rVV10": {"on_each_member's_sign": {"agree": 2, "disagree": 0}, "on_each_pair's_order": {"agree": 1, "disagree": 0}, "mean_difference": 0.0085, "mean_absolute_difference_as_percent_of_the_mean_size": 7.1, "mean_absolute_difference_in_changes_between_members_as_percent_of_their_mean_size": 9.6}, "PBEsol against r²SCAN+rVV10": {"on_each_member's_sign": {"agree": 2, "disagree": 0}, "on_each_pair's_order": {"agree": 1, "disagree": 0}, "mean_difference": -0.017, "mean_absolute_difference_as_percent_of_the_mean_size": 14.3, "mean_absolute_difference_in_changes_between_members_as_percent_of_their_mean_size": 2.1}, "LDA against r²SCAN+rVV10": {"on_each_member's_sign": {"agree": 2, "disagree": 0}, "on_each_pair's_order": {"agree": 1, "disagree": 0}, "mean_difference": 0.0325, "mean_absolute_difference_as_percent_of_the_mean_size": 27.3, "mean_absolute_difference_in_changes_between_members_as_percent_of_their_mean_size": 16.0}, "one-shot HSE06 against r²SCAN+rVV10": {"on_each_member's_sign": {"agree": 2, "disagree": 0}, "on_each_pair's_order": {"agree": 1, "disagree": 0}, "mean_difference": 0.07, "mean_absolute_difference_as_percent_of_the_mean_size": 58.8, "mean_absolute_difference_in_changes_between_members_as_percent_of_their_mean_size": 59.6}}}, {"quantity": "the change in the top's vacuum level over the bottom's, with the dopants in the top layer, in eV", "methods_and_checks": [{"for": ["bare"], "about": "Single points, in VASP unless another code is named, on r²SCAN+rVV10 structures that the learned potential PET-MAD searched, at 0 K with static nuclei. One-shot HSE06 is HSE06's energy and levels on r²SCAN+rVV10's orbitals, without self-consistency. Each member is in the lowest form that was found to keep its phase and its dopants' depth, and their sites in those needn't be alike. It hasn't been checked against measurements. A search with twice the effort, from another seed, found a lower form, by over 0.05 eV a cell, in 3 of 35 of the dopants' depths that keep their phase. The largest gain was 1.05 eV a cell, or 70% of their mean solution energy. A doped film often has several nearly tied forms, and which is lowest can change the vacuum's step by 1 eV, or as much as its whole size."}, {"for": ["2 × (H2O taken up) on each face"], "about": "Single points, in VASP unless another code is named, on r²SCAN+rVV10 structures that the learned potential PET-MAD searched, at 0 K with static nuclei. One-shot HSE06 is HSE06's energy and levels on r²SCAN+rVV10's orbitals, without self-consistency. Each member is in the lowest form that was found to keep its phase and its dopants' depth, and their sites in those needn't be alike. It hasn't been checked against measurements. A search with twice the effort, from another seed, found a lower form, by over 0.05 eV a cell, in 3 of 35 of the dopants' depths that keep their phase. The largest gain was 1.05 eV a cell, or 70% of their mean solution energy. With hydrogen on the faces, the levels depend on which of several nearly tied arrangements is lowest. In 33 of our first 94 watered films with several forms, those within 0.1 eV of each other differed by over 0.5 eV in the vacuum's step, and by up to 1.9 eV, or 30% of an ionisation energy. A doped film often has several nearly tied forms, and which is lowest can change the vacuum's step by 1 eV, or as much as its whole size."}], "members": [{"member": "bare", "r²SCAN+rVV10": 0.18, "r²SCAN": 0.18, "PBEsol": 0.17, "LDA": 0.17}, {"member": "2 × (H2O taken up) on each face", "r²SCAN+rVV10": 0.12, "r²SCAN": 0.12, "PBEsol": 0.11, "LDA": 0.11}], "agreement": {"margin": 0.05, "all methods": {"on_each_member's_sign": {"agree": 2, "disagree": 0}, "on_each_pair's_order": {"agree": 1, "disagree": 0}}, "r²SCAN against r²SCAN+rVV10": {"on_each_member's_sign": {"agree": 2, "disagree": 0}, "on_each_pair's_order": {"agree": 1, "disagree": 0}, "mean_difference": 0.0, "mean_absolute_difference_as_percent_of_the_mean_size": 0.0, "mean_absolute_difference_in_changes_between_members_as_percent_of_their_mean_size": 0.0}, "PBEsol against r²SCAN+rVV10": {"on_each_member's_sign": {"agree": 2, "disagree": 0}, "on_each_pair's_order": {"agree": 1, "disagree": 0}, "mean_difference": -0.01, "mean_absolute_difference_as_percent_of_the_mean_size": 6.7, "mean_absolute_difference_in_changes_between_members_as_percent_of_their_mean_size": 0.0}, "LDA against r²SCAN+rVV10": {"on_each_member's_sign": {"agree": 2, "disagree": 0}, "on_each_pair's_order": {"agree": 1, "disagree": 0}, "mean_difference": -0.01, "mean_absolute_difference_as_percent_of_the_mean_size": 6.7, "mean_absolute_difference_in_changes_between_members_as_percent_of_their_mean_size": 0.0}}}]}